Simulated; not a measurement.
{"formula": "Lu2MnSe4", "space_group": "Fd-3m", "property": "band gap", "method": {"name": "HSE06, without phonons or spin–orbit coupling", "program": "dft", "known_error": "In our tests on eight chalcogenides of divalent manganese, HSE06 missed the measured gap by 0.3 eV on average, and was about 1 eV too narrow in the one oxide."}, "notes": ["Whether the gap is direct is judged in the zone of the magnetic cell, which is twice as large as the crystal's primitive cell and folds its bands.", "The remaining notes are on the crystal's structure and ground state.", "r²SCAN+rVV10 can choose the wrong magnetic order, or give one to a crystal that really has none."], "structure": {"origin_choice": 2, "cell": {"a": 11.35}, "sites": [["Lu", "16c", 0, 0, 0], ["Mn", "8b", 0.375, 0.375, 0.375], ["Se", "32e", 0.2457, 0.2457, 0.2457]], "relaxed_in": "r²SCAN+rVV10", "starting_structure": "a calculated one from the Materials Project"}, "values": {"band_gap_eV": 2.13, "gap_type": "direct", "least_direct_gap_eV": 2.13}, "ground_state": {"method": "r²SCAN+rVV10", "program": "dft", "energy_above_hull_meV_per_atom": 9, "band_gap_eV": 1.6, "magnetic_order": "antiferromagnetic"}, "run_times": {"this_property": ["HSE06 single point with band energies (28 atoms, 8 k-points, bands at 3 k-points, spin-polarised): 1.7 min on 32 vCPUs (AMD EPYC)."]}}